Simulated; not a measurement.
{"formula": "KGaP4O12", "space_group": "C2/m", "property": "lattice thermal conductivity", "of": {"temperature_K": 300}, "method": {"name": "the phonons' Boltzmann equation with three-phonon, four-phonon and isotope scattering, and wave-like tunnelling between branches, on forces from r²SCAN", "program": "The DFT code, and phono3py 4.13, with our own scripts for the force constants, the four-phonon rates and the isotopes' scattering", "known_error": "In our test of r²SCAN near 300 K on 44 crystals that are bonded in three dimensions, it lay typically 13% above single crystals' measured values and 50% above polycrystals', and one in ten was off by a factor of 2. Our first tests had four-phonon rates from the quartic constants alone. With this record's method, on r²SCAN's or r²SCAN+rVV10's forces from the DFT code, 68 crystals' conductivities near 300 K lay a median of 12% above their measured values, and missed them by a factor of 1.3 on average. Most of those have no molecular ion."}, "notes": ["The conductivity is a mean over directions, for the perfect lattice as it is at 0 K, whether or not that survives to this temperature.", "The force constants were fitted to the forces in 70 randomly displaced supercells, with Born charges found by perturbation theory with r²SCAN.", "The strongest bonds set the cubic forces' share, which says little of a loosely held atom.", "The carriers' medians are weighted by the heat that each mode carries, and that of the free path needn't be the product of the other two. These medians follow whichever modes still carry the heat, so more scattering can raise them.", "The carriers' speed along a direction is only its part that way, and the figures that name no direction are of the mean.", "Branches are counted from the lowest at each wavevector.", "The phonons' mesh has 126 wavevectors, and a listed mode's share of the heat is that of all its equivalent wavevectors together. The modes nearest Γ also stand for the longer waves that the mesh misses, so their shares, and those of the lowest frequencies, depend on the mesh.", "Tunnelling between branches is in the conductivity, and is left out of the shares of the heat and of the medians.", "An element's sites are numbered in the order in which the structure lists them.", "Wavevectors q are in the reciprocal axes of the conventional cell.", "The remaining notes are on the crystal's structure and ground state.", "The gap in r²SCAN is typically 20 to 30% too narrow, by our tests."], "caution": "Some of these results are doubtful; see the notes after them.", "structure": {"cell": {"a": 16.828, "b": 12.285, "c": 5.134, "beta": 101.08}, "sites": [["K", "4i", 0.0912, 0, 0.7429], ["Ga", "4e", 0.25, 0.25, 0], ["P", "8j", 0.0773, 0.2223, 0.1641], ["P", "8j", 0.1897, 0.3799, 0.4689], ["O", "4g", 0, 0.2851, 0], ["O", "4i", 0.3414, 0, 0.6086], ["O", "8j", 0.0539, 0.1229, 0.2881], ["O", "8j", 0.1081, 0.3149, 0.3821], ["O", "8j", 0.1381, 0.2124, 0.9841], ["O", "8j", 0.2164, 0.3743, 0.7628], ["O", "8j", 0.249, 0.152, 0.694]], "relaxed_in": "r²SCAN", "starting_structure": "a measured one from the Crystallography Open Database"}, "values": {"conductivity_W_per_m_K": 1.6, "conductivity_by_axis_W_per_m_K": {"a": 2.1, "b": 0.94, "c": 1.8}, "principal_conductivities_W_per_m_K": [0.94, 1.6, 2.4], "isotopically_pure_conductivity_W_per_m_K": 1.6, "conductivity_in_100_nm_grains_W_per_m_K": 1.5, "conductivity_by_axis_within_one_100_nm_grain_W_per_m_K": {"a": 1.9, "b": 0.89, "c": 1.6}, "frequency_below_which_heat_is_carried_in_100_nm_grains_cm-1": {"50%": 70, "90%": 364}, "percent_of_heat_by_the_lowest_three_branches_in_100_nm_grains": 40, "lattice_thermal_diffusivity_mm2_per_s": 0.91, "isochoric_heat_capacity_MJ_per_m3_K": 1.81, "heat_carriers": {"median_free_path_nm": 5.3, "median_speed_km_per_s": 2.4, "median_lifetime_ps": 2.3, "percent_of_heat_capacity_that_carries_half_the_heat": 2.3}, "heat_carriers_along_the_best_direction": {"median_speed_km_per_s": 2.2, "median_lifetime_ps": 2.6, "percent_of_heat_capacity_that_carries_half_the_heat": 1.1}, "heat_carriers_along_the_worst_direction": {"median_speed_km_per_s": 1.3, "median_lifetime_ps": 2.4, "percent_of_heat_capacity_that_carries_half_the_heat": 0.79}, "frequency_below_which_heat_is_carried_cm-1": {"50%": 63, "90%": 318}, "percent_of_heat_by_frequency_cm-1": {"0 to 100": 67, "100 to 200": 14, "200 to 300": 9, "300 to 400": 2, "400 to 500": 3, "500 to 600": 3, "over 600": 3}, "percent_of_heat_by_branch": {"1": 17, "2": 20, "3": 7, "4": 10, "5": 5, "6": 2, "7 to 108": 38}, "modes_that_carry_the_most_heat": [{"branch": 2, "at": "q = (0, 0, 1/7)", "equivalent_wavevectors": 2, "frequency_cm-1": 32, "speed_km_per_s": 4.0, "lifetime_ps": 13, "percent_of_heat": 4.6}, {"branch": 2, "at": "q = (1/3, 0, 0)", "equivalent_wavevectors": 2, "frequency_cm-1": 22, "speed_km_per_s": 3.1, "lifetime_ps": 22, "percent_of_heat": 2.9}, {"branch": 3, "at": "q = (1/3, 0, 0)", "equivalent_wavevectors": 2, "frequency_cm-1": 44, "speed_km_per_s": 5.1, "lifetime_ps": 8.1, "percent_of_heat": 2.9}, {"branch": 2, "at": "q = (1/3, 0, −1/7)", "equivalent_wavevectors": 2, "frequency_cm-1": 31, "speed_km_per_s": 3.7, "lifetime_ps": 8.8, "percent_of_heat": 2.3}, {"branch": 2, "at": "q = (1/3, 1/3, 0)", "equivalent_wavevectors": 4, "frequency_cm-1": 43, "speed_km_per_s": 3.0, "lifetime_ps": 5.6, "percent_of_heat": 1.7}, {"branch": 4, "at": "q = (0, 1/3, 0)", "equivalent_wavevectors": 2, "frequency_cm-1": 55, "speed_km_per_s": 4.7, "lifetime_ps": 3.5, "percent_of_heat": 1.7}, {"branch": 4, "at": "q = (0, 0, 1/7)", "equivalent_wavevectors": 2, "frequency_cm-1": 49, "speed_km_per_s": 4.0, "lifetime_ps": 4.4, "percent_of_heat": 1.5}, {"branch": 1, "at": "q = (1/3, 1/3, −1/7)", "equivalent_wavevectors": 4, "frequency_cm-1": 34, "speed_km_per_s": 3.6, "lifetime_ps": 3.3, "percent_of_heat": 1.4}], "heat_capacity_weighted_anharmonic_linewidth_percent_of_frequency": 2.5, "cubic_forces_at_classical_thermal_displacements_percent_of_harmonic": 13, "four_phonon_percent_of_heat_carrying_phonons_scattering": 14, "tunnelling_percent_of_conductivity": 26}, "ground_state": {"method": "r²SCAN", "program": "dft", "energy_above_hull_meV_per_atom": 0, "magnetic_order": "none"}, "notes_on_the_results": {"notes": ["The isotopes' scattering is by Tamura's formula, with each atom's density of modes from our own sum over 9,259 wavevectors, in place of phono3py's widths.", "The four-phonon rates are our own sum of the golden rule. Beside the quartic constants, their amplitude has the cubic ones in second order, which cancel much of the quartic term where stiff bonds swing.", "Resonances, which the three-phonon rates already count, are subtracted from the four-phonon ones, and a rate that then falls below zero is set to zero.", "The direction of the lowest principal value lies along b.", "The conductivity along a and b may not be converged, since the mesh of phonons has no more wavevectors along a and b than the coarser one that checks it.", "The value along c is rough, since in the relaxation-time approximation it changes by 30% between a coarser mesh of phonons and this one.", "The conductivity would be 14% higher without four-phonon scattering, and unchanged in the relaxation-time approximation.", "Our own correction for the longest sound waves, which phono3py's mesh samples poorly, gives 9% of the conductivity.", "The grains' walls are taken to scatter every phonon. The conductivity in grains includes 0.43 W/(m K) of tunnelling, which was calculated again with the walls' scattering added to the modes' widths. The values by axis within one grain include tunnelling.", "Tunnelling isn't calculated again for the mean values without four-phonon scattering and with one isotope of each element, but is held at 0.43 W/(m K).", "By the fitted force constants, the lowest optical mode at Γ is 44 cm⁻¹, with 90% of its kinetic energy on O (25% on O3 and 20% on O5); and the lowest mode of the waves that double the cell, at the zone-boundary point q = (1, 0, 0), is 19 cm⁻¹, with 59% of its kinetic energy on O (21% on O4 and 14% on O3), 27% on P (16% on P1 and 11% on P2) and 14% on Ga. Under 40 cm⁻¹ the fit can be off by tens of cm⁻¹, and can hide a weak instability. A mode can be low because its atoms are heavy, so these shares needn't show which atom is held most loosely.", "In its harmonic spectrum, by frozen waves, a mode at Γ or on the zone's boundary is too soft, beside the calculation's noise, to be sure of its frequency or that it's real."]}, "run_times": {"this_property": ["Drawing of randomly displaced supercells: 4 s on 4 vCPUs (AMD EPYC).", "r²SCAN single point, 74 runs: from 8 s (108 atoms, 2 k-points) to 40 s (180 atoms, 4 k-points) on 16 vCPUs, summing to 24 min.", "r²SCAN DFPT permittivity and Born charges with their ground state (36 atoms, 24 k-points, further k-points of its own for the field's response): 38 s on 16 vCPUs (AMD EPYC).", "phono3py and our own script, phonon Boltzmann transport with three-phonon scattering and randomly sampled four-phonon processes, after a fit of force constants to given forces (36 atoms, 126 three-phonon q-points): 28 min on 16 vCPUs (AMD EPYC).", "Together these used 14 vCPU-hours."]}}